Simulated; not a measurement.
{"formula": "Sr2GeSbTe5", "space_group": "Cmc2_1", "property": "Bader charges", "method": {"name": "r²SCAN+rVV10, with Bader's analysis of the density", "program": "our DFT code", "known_error": "In our tests on over 100 crystals, our DFT code's and VASP's mean charges of an element differed by 0.01 e in the median, and by about 0.3 e at most, in perchlorates, where our DFT code's match a calculation with all the electrons."}, "notes": ["Sites are numbered by element in the order of the structure's list, and are given only where an element's atoms differ by 0.05 e or more.", "A Bader charge is not an oxidation state: in a salt it's usually smaller, and in an alloy it also counts how the atoms share the space.", "Our own script averages the atoms' charges, and gives any maximum of the density on a bond between two like atoms of a non-metal or metalloid to those atoms.", "Electrons between the atoms, as in an electride, count as an atom's unless the density has a maximum there.", "The values leave out spin–orbit coupling."], "structure": {"cell": {"a": 4.623, "b": 19.739, "c": 13.11}, "sites": [["Sr", "4a", 0, 0.1125, 0], ["Sr", "4a", 0, 0.1214, 0.3698], ["Ge", "4a", 0, 0.4368, 0.2383], ["Sb", "4a", 0, 0.2121, 0.6571], ["Te", "4a", 0, 0.0448, 0.6363], ["Te", "4a", 0, 0.2828, 0.0044], ["Te", "4a", 0, 0.3118, 0.3206], ["Te", "4a", 0, 0.3573, 0.6825], ["Te", "4a", 0, 0.4992, 0.9141]], "relaxed_in": "r²SCAN+rVV10", "starting_structure": "a calculated one from the Alexandria database"}, "values": {"mean_charges_e": {"Sr": 1.5, "Ge": 0.37, "Sb": 0.65, "Te": -0.8}, "charges_of_unlike_sites_e": {"Te1": -0.53, "Te2": -0.85, "Te3": -0.66, "Te4": -1.04, "Te5": -0.93}, "mean_basin_volumes_Å3": {"Sr": 20.9, "Ge": 20.9, "Sb": 25.8, "Te": 42.1}}, "ground_state": {"method": "r²SCAN+rVV10", "program": "our DFT code", "energy_above_hull_meV_per_atom": 52, "magnetic_order": "none"}, "run_times": {"this_property": ["Our DFT code, r²SCAN+rVV10 single point with Bader charges (18 atoms, 144 k-points): 50 s on 16 vCPUs (Intel Xeon)."]}}